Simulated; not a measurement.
{"formula": "Cs2LiAsS4", "space_group": "Fddd", "property": "electric field gradients and quadrupole couplings", "method": {"name": "r²SCAN+rVV10", "program": "dft", "known_error": "In our tests on 74 crystals, 83 quadrupole couplings of various elements lay typically 10% from the measured ones, and within 25% four times in five, though small ones can be far off."}, "notes": ["The gradients are for atoms at rest. Vzz is the tensor's principal value of largest size. A coupling is the size of eQVzz/h, for the isotope's tabulated quadrupole moment Q (Stone, IAEA, INDC(NDS)-0833, 2021).", "The remaining notes are on the crystal's structure and ground state.", "The gap in r²SCAN+rVV10 is typically 20 to 30% too narrow, by our tests."], "caution": "Some of these results are doubtful; see the notes after them.", "values": {"sites": {"Cs": {"Vzz_1e21_V_per_m2": 10.4, "asymmetry": 0.64, "isotope": "133Cs", "quadrupole_coupling_size_MHz": 0.865, "highest_NQR_line_MHz": 0.178}, "Li": {"Vzz_1e21_V_per_m2": 0.014, "asymmetry": 0.82, "isotope": "7Li", "quadrupole_coupling_size_MHz": 0.014, "highest_NQR_line_MHz": 0.008}, "As": {"Vzz_1e21_V_per_m2": 0.037, "asymmetry": 0.61, "Vzz_axis": "along c", "isotope": "75As", "quadrupole_coupling_size_MHz": 0.276, "highest_NQR_line_MHz": 0.146}, "S": {"Vzz_1e21_V_per_m2": 21.7, "asymmetry": 0.02, "isotope": "33S", "quadrupole_coupling_size_MHz": 36.4, "highest_NQR_line_MHz": 18.2}}}, "structure": {"origin_choice": 2, "cell": {"a": 5.879, "b": 13.419, "c": 24.481}, "sites": [["Cs", "16g", 0.125, 0.125, 0.3015], ["Li", "8a", 0.125, 0.125, 0.125], ["As", "8b", 0.125, 0.125, 0.625], ["S", "32h", 0.0937, 0.2823, 0.8248]], "relaxed_in": "r²SCAN+rVV10", "starting_structure": "a calculated one from the Alexandria database"}, "ground_state": {"method": "r²SCAN+rVV10", "program": "dft", "energy_above_hull_meV_per_atom": 30, "magnetic_order": "none"}, "notes_on_the_results": {"notes": ["By Löwdin's projections, As's p orbital along the axis of Vzz holds 0.92 electrons, and the two across it 0.92 each on average. These counts move charge from anions to cations, so they compare only between sites with like neighbours, and to about 0.03 electron. In our tests an imbalance of under 0.2 electron followed the gradient poorly.", "Where the asymmetry is near 1, Vzz's sign and axis say little.", "The remaining notes are on the crystal's structure and ground state.", "The crystal lies 30 meV per atom above another structure of this formula, one from our own calculations in space group Fddd too but with its atoms arranged differently."]}, "run_times": {"this_property": ["r²SCAN+rVV10 single point with electric field gradients (16 atoms, 80 k-points): 15 s on 16 vCPUs (Intel Xeon).", "r²SCAN+rVV10 single point (16 atoms, 80 k-points): 14 s on 16 vCPUs (Intel Xeon).", "Together these used 7.7 vCPU-minutes."]}}